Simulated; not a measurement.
{"property": "binding energies and charge levels of a defect pair", "host": "wurtzite GaN", "formula": "GaN", "space_group": "P6_3mc", "defect": "Mg on a site of Ga next to an interstitial Ga", "symbol": "Mg_Ga–Ga_i", "method": "The defects' values and the gaps are calculated by DFT, and not measured. The main ones are the hybrid HSE06's, with r²SCAN's beside them where those were obtained. The program is the DFT code, a plane-wave PAW code, at 420 eV, with one mean-value k-point in each supercell. In every functional the cell is held at r²SCAN's lattice, and the host's sites and the distances between them are r²SCAN's. At each charge r²SCAN relaxed many starts in the small cell (sites, bonds made or broken, spins and random moves), and the best of those in the main cell. HSE06 then relaxed the best few at the charges that might be stable, with further starts where a carrier might settle on one atom. Charged cells have Kumagai and Oba's correction (Phys. Rev. B 89, 195205), by our own code, with the static permittivity. Band edges are the perfect crystal's in the same functional, a hybrid's from a coarse mesh plus r²SCAN's change to a fine one, and they aren't shifted to the measured gap. As a check of the size, r²SCAN's lowest structures were relaxed again in the large cell. There is no spin–orbit coupling, dispersion term or vibrational energy. Each run's spin is collinear and fixed. Open shells with no net spin were tried only on dangling bonds in a covalent crystal, or where some moments had turned over by themselves. Holes on separate anions were mostly tried only with parallel spins, so their net spin is undecided.", "known_error": "Against 60 measured levels of pairs, most of them in Si and none a deep one in an oxide, this method's HSE06 missed by 0.09 eV on average and by at most 0.42, so close levels or spins may be in the wrong order, and 14 of the 60 came out metastable or at or beyond a band's edge. Against 18 measured binding energies HSE06 missed by 0.21 eV on average and by at most 0.74, nearly always binding too strongly. Other functionals' values weren't checked against measurements. Levels in wide-gap oxides and nitrides are probably less sure, since they move with the share of exact exchange. The large cell moved about 95% of r²SCAN's levels and bindings by 0.09 eV or less, though it tends to move a layered host's further. Searching 61 defects again, with three times the random moves, found a lower state in HSE06 for 5 of them, by 0.2 to 0.5 eV, and at 7 of 183 stable charges.", "definitions": "The two parts are nearest neighbours of their kinds of site, and an interstitial lies beside its partner or on an atom beside it. A binding energy is the separate parts' energy less the pair's, so it's positive where they attract. At a fixed charge the parts share it in the cheapest way that their counted states allow, which may leave a hole (h⁺) or an electron (e⁻) to the crystal. At a given Fermi level each has its own stable charge, and electrons come and go at that level. A neutral defect is the lowest of its neutral state and its charged ones with their carriers given to the crystal, at the band's edge or self-trapped. Each charge has the lowest sites, shape and spin that were found for it, so a level may join states on unlike sites. Levels are thermodynamic. Stable charges, structures and unlabelled values are HSE06's. A level at or just beyond an edge is of a localised state, and may lie inside the real gap, above all where HSE06's is too narrow. Another functional's values are for the same charges, from its own valence band, and may lie outside its own gap. They're left out where no such state was obtained in it, or its lowest isn't counted. A state isn't counted if a carrier has over 30% of its weight spread on the far half of the atoms, so shallow, hydrogen-like levels are missing, and such a donor or acceptor shows as charged across the gap. Nor is one in which the host breaks down at an extreme charge, by joining its anions with more holes than the parts bring or by further atoms leaving their sites, though most that have a milder charge's shape do count, as do most pairs with v_O at +2. Such states weren't searched in full. A state's energy is its cell's less the perfect cell's, with its electrons exchanged at the valence band's top and no reservoir for its atoms. Its nearest atoms are in Å from its middle. An atom's moment is the spin in its share of the cell, which can be a neighbour's dangling bond's. A small v is a vacancy.", "notes_with_values_in_HSE06_unless_they_name_another_method": ["Some of these results are doubtful; see the notes after them."], "band_gap_eV": {"HSE06": 3.2, "r2SCAN": 2.35}, "binding_energies": {"at_fixed_charge": [{"reaction": "Mg_Ga(-1) + Ga_i(+3) → Mg_Ga–Ga_i(+2)", "binding_eV": {"HSE06": 3.97, "r2SCAN": 3.9, "r2SCAN_in_the_large_cell": 3.89}}], "by_fermi_level_in_HSE06": [{"fermi_level": "the valence band's top", "reaction": "Mg_Ga(0) + Ga_i(+3) + e⁻ → Mg_Ga–Ga_i(+2)", "binding_eV": {"HSE06": 3.84}}, {"fermi_level": "mid-gap", "reaction": "Mg_Ga(-1) + Ga_i(+3) → Mg_Ga–Ga_i(+2)", "binding_eV": {"HSE06": 3.97}}, {"fermi_level": "the conduction band's bottom", "reaction": "Mg_Ga(-1) + Ga_i(+1) → Mg_Ga–Ga_i(+2) + 2 e⁻", "binding_eV": {"HSE06": 1.57}}], "between_neutral_defects_in_HSE06": {"binding_eV": {"HSE06": 4.64}, "with_their_carriers_in_the_crystal": ["Mg_Ga–Ga_i(+2)", "Ga_i(+1)"]}}, "stable_charges_in_HSE06": [2], "charge_transition_levels": [], "parts_alone": {"Mg_Ga": {"stable_charges_in_HSE06": [0, -1], "charge_transition_levels": [{"transition": "(0/-1)", "above_valence_band_eV": {"HSE06": 0.13}, "below_conduction_band_in_HSE06_eV": 3.07}]}, "Ga_i": {"stable_charges_in_HSE06": [3, 2, 1], "charge_transition_levels": [{"transition": "(+3/+2)", "above_valence_band_eV": {"HSE06": 1.97, "r2SCAN": 1.33, "r2SCAN_in_the_large_cell": 1.33}, "below_conduction_band_in_HSE06_eV": 1.23}, {"transition": "(+2/+1)", "above_valence_band_eV": {"HSE06": 2.02, "r2SCAN": 1.51, "r2SCAN_in_the_large_cell": 1.51}, "below_conduction_band_in_HSE06_eV": 1.17}]}}, "states": [{"method": "HSE06", "charge": 2, "stable_for_fermi_levels_eV": [0.0, 3.2], "net_spin_μB": 0, "structure": "One Mg lies between the sites, with 6 N at 2.04 to 2.38 Å and 6 Ga at 2.34 to 2.59 Å.", "energy_eV": {"HSE06": -1924.844}, "of_which_Kumagai_Oba_correction_eV": 0.851, "nearest_atoms": ["Mg 0.00 0.00 0.00", "N -1.56 0.90 0.94", "N 1.56 0.90 0.94", "N 0.00 -1.81 0.94", "Ga -1.78 1.03 -1.11", "Ga 0.00 -2.06 -1.12", "Ga 1.79 1.03 -1.12", "N -1.55 -0.89 -1.56", "N 0.00 1.79 -1.56", "N 1.55 -0.90 -1.56", "Ga 1.68 -0.97 1.71", "Ga -1.68 -0.97 1.71", "Ga 0.00 1.95 1.71"]}, {"method": "HSE06", "charge": 0, "stable_for_fermi_levels_eV": null, "net_spin_μB": 0, "structure": "One Ga lies between the sites, with 3 N at 1.92 to 2.05 Å, 5 Ga at 2.27 to 2.59 Å and 1 Mg at 2.66 Å. One Mg lies on a 4-fold site of Ga, with 4 N at 1.99 to 2.12 Å and 1 Ga at 2.66 Å. Those two atoms are 2.66 Å apart. Of the host's other atoms, these have drawn apart: Ga–N from 1.95 to 3.17 Å.", "energy_eV": {"HSE06": -1917.724}, "of_which_Kumagai_Oba_correction_eV": 0}], "search": {"charges_tried": [0, 1, 2, 3, 4], "r2SCAN_relaxations_in_the_small_cell": 302, "r2SCAN_relaxations_in_the_main_cell": 20, "HSE06_relaxations": 5}, "host_crystal": {"lattice": "relaxed in r²SCAN", "primitive_cell_Å": ["3.1830 0.0000 0.0000", "-1.5915 2.7566 0.0000", "0.0000 0.0000 5.1833"], "atoms_Å": ["Ga 0.0000 1.8377 0.0001", "Ga 1.5915 0.9189 2.5917", "N 0.0000 1.8377 1.9530", "N 1.5915 0.9189 4.5447"], "static_permittivity_in_r2SCAN_xx_yy_zz": [9.6, 9.6, 10.6], "supercells": {"small": {"atoms": 72, "nearest_image_Å": 9.9}, "main": {"atoms": 156, "nearest_image_Å": 12.6, "matrix": [[3, -1, 1], [-2, -3, 2], [1, -2, -2]], "k_point": [0.23, 0.27, 0.25]}, "large": {"atoms": 312, "nearest_image_Å": 16.4}}}, "notes_on_the_results": {"notes_with_values_in_HSE06_unless_they_name_another_method": ["Mg_Ga–Ga_i(+2) is simply an interstitial Mg, since the Ga has taken the site back, so its binding is the gain from that exchange."]}, "run_times": ["search of many r²SCAN relaxations, four at a time, in the small cell, 9 runs (72 to 73 atoms): 651 to 1,332 s each on 16 vCPUs (AMD EPYC).", "r²SCAN relaxation, in the main cell, 21 runs: 49 to 278 s each on 8 vCPUs (AMD EPYC).", "HSE06 band edges, in the primitive cell (4 atoms): 11 s on 32 vCPUs (AMD EPYC).", "r²SCAN band edges, in the primitive cell, 2 runs (4 atoms): 6 to 9 s each on 32 vCPUs (AMD EPYC).", "HSE06 relaxation, in the main cell, 6 runs: 6 to 8 s each on one H100.", "r²SCAN relaxation, in the large cell: 58 s on 32 vCPUs (AMD EPYC).", "r²SCAN relaxation, in the large cell: 6 s on one H100."]}